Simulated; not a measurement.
{"formula": "V3O4F2", "space_group": "P-1", "property": "relaxed structure and formation energy", "method": {"name": "r²SCAN+U (U = 1 eV on V)", "program": "dft", "known_error": "On oxides and halides with a U in our tests, it missed measured formation enthalpies by 0.03 eV per atom and volumes by 1% on average. Its competing phases and elements may have used any of our builds. Put on one zero, their energies agreed within 0.13 meV per atom in nine of ten, but about one magnetic run in fifty ended in another state."}, "notes": ["A learned potential took the relaxation's first steps, and DFT finished it. No distortion of lower symmetry was looked for, except any that an order of spins or orbitals brings, so the crystal may be unstable against one.", "The hull is built from a list of measured and predicted phases of these elements, in the same method. Most of those were relaxed by a learned potential and then loosely by DFT, which in a few left the potential's cell as it was.", "The energies of the metals with a U, and of O₂, F₂ and Cl₂, each have a shift that is fitted to measured formation enthalpies.", "In our tests on fluorides of Cr and Co, the method favoured the metal's higher valence by about 0.2 eV per metal atom, which bears on the energy above the hull.", "A label such as V1 counts that element's sites, in the structure's order.", "The formation energy is relative to V's fitted energy, O₂'s fitted energy and F₂'s fitted energy.", "In our tests on oxides, the gap in r²SCAN with a U missed measured ones by 0.5 eV on average, and was about as often too wide as too narrow.", "r²SCAN+U can choose the wrong magnetic order, or give one to a crystal that really has none."], "caution": "Some of these results are doubtful; see the notes after them.", "structure": {"cell": {"a": 5.508, "b": 5.517, "c": 6.975, "alpha": 73.51, "beta": 73.53, "gamma": 75.98}, "sites": [["V", "1a", 0, 0, 0], ["V", "1b", 0, 0, 0.5], ["V", "2i", 0.3295, 0.3288, 0.1703], ["V", "2i", 0.3799, 0.2887, 0.6653], ["O", "2i", 0.1055, 0.104, 0.6996], ["O", "2i", 0.2353, 0.2347, 0.9632], ["O", "2i", 0.3624, 0.9707, 0.3324], ["O", "2i", 0.4313, 0.4378, 0.3716], ["F", "2i", 0.0364, 0.6346, 0.6695], ["F", "2i", 0.3039, 0.6966, 0.0002]], "relaxed_in": "r²SCAN+U (U = 1 eV on V)", "before_relaxation": {"source": "a calculated one from the Materials Project", "space_group": "P-1", "cell": {"a": 5.617, "b": 5.618, "c": 7.111, "alpha": 73.5, "beta": 73.53, "gamma": 76.08}, "sites": [["V", "1a", 0, 0, 0], ["V", "1b", 0, 0, 0.5], ["V", "2i", 0.3323, 0.3265, 0.1703], ["V", "2i", 0.3774, 0.2906, 0.666], ["O", "2i", 0.1081, 0.1046, 0.6992], ["O", "2i", 0.2376, 0.2344, 0.9614], ["O", "2i", 0.3627, 0.9682, 0.333], ["O", "2i", 0.4332, 0.4361, 0.3725], ["F", "2i", 0.0336, 0.6347, 0.6693], ["F", "2i", 0.3032, 0.6937, 0.0022]]}}, "values": {"formation_energy_eV_per_atom": -2.703, "energy_above_hull_meV_per_atom": 26, "band_gap_eV": 0.43, "gap_is_direct": false, "least_direct_gap_eV": 0.55, "density_g_per_cm3": 4.41, "volume_Å3_per_atom": 10.66, "magnetic_order": "ferromagnetic", "kind_of_order_is_decided_in_this_method": true, "net_moment_μB_per_formula_unit": 5.0, "dimensions_of_bonding": 3, "is_polar": false, "nearest_neighbours_Å": {"V–O": 1.75, "V–F": 2.0}, "neighbours": {"V1 and V2": "4 O at 1.92 to 2.00 Å and 2 F at 2.02 to 2.06 Å [VO₄F₂ octahedron, angles 78 to 102°]", "V3": "3 O (1 at 1.90, 1 at 1.93 and 1 at 1.97 Å) and 3 F (1 at 2.00 and 2 at 2.03 Å) [VO₃F₃ octahedron, angles 82 to 97°]", "V4": "5 O at 1.75 to 1.97 Å and 1 F at 2.34 Å [VO₅F octahedron, uneven bonds, angles 78 to 100°]", "O1, O2 and O4": "3 V at 1.90 to 1.97 Å", "O3": "3 V (1 at 1.75, 1 at 1.97 and 1 at 2.00 Å)", "F1": "3 V (1 at 2.00, 1 at 2.02 and 1 at 2.34 Å, the nearest two 95° apart)", "F2": "3 V (2 at 2.03 and 1 at 2.06 Å)"}, "shortest_distances_of_other_pairs_Å": {"V–V": 2.95}, "lowest_mixture_of_other_formulas": [{"formula": "V2O3F", "space_group": "Imma", "share_of_atoms": 0.667, "formation_energy_eV_per_atom": -2.67, "structure_is_from": "the Materials Project"}, {"formula": "VOF", "space_group": "Pmn2_1", "share_of_atoms": 0.333, "formation_energy_eV_per_atom": -2.847, "structure_is_from": "our own calculations"}], "energy_above_that_mixture_meV_per_atom": 26}, "notes_on_the_results": {"notes": ["Through their 4 O and 2 F, V1 and V2 each share edges with 2 V, and corners with 8 V (V–O/F–V 128 to 132°). Through its 3 O and 3 F, V3 shares edges with 2 V, and corners with 8 V (V–O/F–V 128 to 133°). Through its 5 O and 1 F, V4 shares edges with 2 V, and corners with 8 V (V–O/F–V 128 to 133°).", "Another structure of this formula, one from the Materials Project in space group Pmn2_1, lies 25 meV per atom below the crystal. That structure has a formation energy of −2.728 eV per atom and 10.5 Å³ per atom, and is listed with 18 atoms in its primitive cell. On its own mesh of k-points, that structure's gap is 0.2 eV in r²SCAN+U (a full calculation may find another magnetic order, and a gap that differs by about 1 eV).", "Occupations of the d shells' natural orbitals, out of 1 for each spin, with U = 1 eV on V: V1, majority 0.96, 0.93, 0.33, 0.18, 0.12 and minority 0.25, 0.15, 0.09, 0.08, 0.07; V2, majority 0.98, 0.92, 0.29, 0.23, 0.18 and minority 0.23, 0.16, 0.11, 0.08, 0.05; V3, majority 0.99, 0.94, 0.28, 0.23, 0.17 and minority 0.23, 0.15, 0.11, 0.08, 0.05; V4, majority 0.97, 0.34, 0.32, 0.31, 0.29 and minority 0.27, 0.25, 0.16 × 2, 0.09.", "The electrons with a U may settle in several states, and this is the lowest that a search found in this cell.", "The band gap is indirect, from a point near k = (0.11, 0.55, 0.34) to a point near k = (0.48, 0.35, −0.11). Both edges of the gap belong to the majority spin. The least direct gap within one spin lies at the zone-boundary point k = (0, 0.5, 0). Here k is in the reciprocal axes of the conventional cell."]}, "run_times": {"relaxation_and_ground_state": ["The learned potential PET-OMat, first guess at the structure, which DFT may not use (18 atoms): 19 s on 4 vCPUs (Intel Xeon).", "r²SCAN+U single point, 44 runs (spin-polarised): from 6 s (18 atoms, 60 k-points, light settings) to 2.3 min (72 atoms, 72 k-points) on 16 vCPUs, summing to 18 min.", "r²SCAN+U single point, 3 runs (18 atoms, light settings): from 20 s to 27 s (both of those: 36 k-points, spin-polarised) on 4 vCPUs (Intel Xeon), summing to 74 s.", "r²SCAN+U search for the lowest filling of the orbitals, 2 runs (18 atoms, 18 k-points, spin-polarised, light settings): 37 s to 4.7 min each on 4 vCPUs (Intel Xeon).", "r²SCAN+U relaxation, 5 runs (spin-polarised): from 42 s (18 atoms, 120 k-points, 6 steps) to 2.7 min (72 atoms, 36 k-points, 7 steps) on 16 vCPUs (Intel Xeon), summing to 7.0 min.", "r²SCAN+U single point with band energies, 2 runs (18 atoms, 288 k-points, spin-polarised): 34 s (bands at 37 k-points) and 41 s (bands at 306 k-points) on 16 vCPUs (Intel Xeon).", "Together these used 7.3 vCPU-hours."]}}